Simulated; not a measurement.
{"formula": "Lu(OH)3", "space_group": "R-3", "property": "effective masses", "method": {"name": "r²SCAN without spin–orbit coupling or phonons, as the bare bands' conductivity masses, averaged over each edge's carriers at 300 K", "program": "The DFT code and BoltzTraP2 26.3.1", "known_error": "In our tests against HSE06 with spin–orbit coupling, r²SCAN's mean masses were 8% off for the electrons of 12 semiconductors and 13% off for the holes of nine, which were mostly too light."}, "notes": ["A carrier's mass is the harmonic mean over directions.", "The distance to the next band is the least at one k-point, among the states within 0.1 eV of the edge.", "r²SCAN puts lutetium's filled 4f level too high, so it may form the valence top here or mix into it, where a real crystal's doesn't.", "Coordinates of k are in the reciprocal axes of the conventional cell.", "The remaining notes are on the crystal's structure and ground state.", "The gap in r²SCAN is typically 20 to 30% too narrow, by our tests."], "structure": {"cell": {"a": 11.621, "c": 7.023}, "sites": [["Lu", "3a", 0, 0, 0], ["Lu", "9e", 0.5, 0, 0], ["O", "18f", 0.0053, 0.1606, 0.1804], ["O", "18f", 0.0534, 0.2757, 0.6054], ["H", "18f", 0.0217, 0.597, 0.6468], ["H", "18f", 0.0751, 0.8806, 0.7397]], "relaxed_in": "r²SCAN", "starting_structure": "a calculated one from the Materials Project"}, "values": {"electron_mass_mₑ": 0.48, "electron_masses_by_direction_mₑ": {"in the ab plane": 0.48, "along c": 0.47}, "electron_density_of_states_mass_mₑ": 0.47, "effective_density_of_conduction_states_at_300_K_per_cm3": 8e+18, "conduction_bottom_at": "Γ", "distance_to_the_next_conduction_band_eV": 1.85, "hole_mass_mₑ": 2.9, "hole_masses_by_direction_mₑ": {"in the ab plane": 2.9, "along c": 3.0}, "hole_density_of_states_mass_mₑ": 7.5, "effective_density_of_valence_states_at_300_K_per_cm3": 5.1e+20, "valence_top_at": "zone-boundary point k = (0, 1, 0.5)", "distance_to_the_next_valence_band_eV": 0.0}, "ground_state": {"method": "r²SCAN", "program": "dft", "energy_above_hull_meV_per_atom": 0, "magnetic_order": "none"}, "notes_on_the_results": {"notes": ["Two bands meet at the valence top, to within 5 meV."]}, "run_times": {"this_property": ["r²SCAN single point with band energies, 6 runs (28 atoms, 32 k-points): from 9 s (bands at 40 k-points) to 31 s (bands at 320 k-points) on 16 vCPUs, summing to 1.7 min.", "BoltzTraP2, band interpolation and Boltzmann transport (28 atoms, 9 bands, 572 irreducible k-points): 19 s on 4 vCPUs (AMD EPYC).", "Together these used 28 vCPU-minutes."]}}